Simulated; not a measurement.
{"title": "A matched pair for the selective deposition of HfO₂: Hf(NMe₂)₄, with SiMe₃(NMe₂) as the inhibitor, on W(110) and on Al₂O₃", "precursor": "Hf(NMe₂)₄ [tetrakis(dimethylamido)hafnium]", "inhibitor": "SiMe₃(NMe₂) [(dimethylamino)trimethylsilane]", "co-reactant": "H₂O [water]", "series": ["Selective deposition: Hf(NMe₂)₄ [tetrakis(dimethylamido)hafnium], after each inhibitor, on two surfaces. The first is bare W(110), and the second is amorphous Al₂O₃ with 7.2 OH per nm²", "Selective deposition: Hf(NMe₂)₄ [tetrakis(dimethylamido)hafnium], after SiMe₃(NMe₂) [(dimethylamino)trimethylsilane], on two surfaces. The first is bare W(110), and the second is each member in turn"], "method": "Plane-wave PAW DFT, on periodic slabs. Learned potentials quenched any glass and proposed the poses and paths, and r²SCAN+rVV10 refined the lowest, so it gives the structures, bond lengths and charges. The other functionals' energies are single points on those structures, with hybrids only where the slab has a gap. A lower pose or path may exist, and only a few sorts of first reaction were searched. On a layer those were up to three sorts at what is left of the surface, and one attack on the inhibitor.", "known_errors": "Such calculations failed our test of whether they predict a measured selectivity. A kinetic rule, which we fixed beforehand, turned their energies into a call of growth on one surface, on the other, or with no selectivity. It was right for 22 of 50 published cases (44%), where always saying “no selectivity” is right for 25. Of the 25 selective cases it got 6 and had 3 backwards, and it called 9 of the other 25 selective. Where all the functionals agreed it was right for 19 of 38. On 24 further cases it got 11, as does that same guess. This tests the slabs, the energies and that rule together, and says nothing of any one energy's accuracy. The simpler comparisons of rates that are given here weren't tested themselves, and neither they nor the methods' agreement should be read as a forecast of whether or where a film grows. Each surface is one small, ideal patch, which is taken to stay as it is. A rate is that of the most reactive site that was found, however scarce, so a face with few such sites can seem as reactive as one with many. Steps, grain boundaries, dirt, later reactions, the precursor's decomposition in the gas and the growth of nuclei are left out, so a ratio of first steps' rates isn't a film's selectivity. This method's transition states missed our check against measurements: r²SCAN+rVV10 put 18 of 19, mostly of small molecules on silicon and metals, lower against the gas than experiments do, and was off by 0.38 eV on average (76% of their mean size, or 3.7 decades in a rate at 250 °C), and rev-vdW-DF2 by 0.30 eV (59%). A second check judged r²SCAN+rVV10's mean errors by pass marks that we fixed beforehand. Its measurements are mostly of small molecules, and its desorptions mostly of weakly bound ones, near 200 K. The 55 free-energy barriers to desorption from metals were 22% off, mostly too high, which passes, but is no better than guessing one value for all (rev-vdW-DF2 was 30% off, mostly too low, and misses). Without Au and Ag r²SCAN+rVV10's error is 32%, which would miss. The 31 on bare oxides and graphite were 18% off, which passes (rev-vdW-DF2 was 29% off, and misses). The 20 prefactors of desorption were 1.5 decades off, mostly too high, which only just passes, but is no better than guessing one value for all. The 16 free-energy barriers to a first reaction on metals were 26% off, mostly too low, which misses (rev-vdW-DF2 was 26% off, mostly too low, and misses). The 14 free-energy barriers to a layer's decomposition on metals were 51% off, mostly too high, which misses, and is no better than guessing one value for all (rev-vdW-DF2 was 50% off, and misses). The worst was four times too high, in a perfect layer that left its fragments no free site, and 3 more layers gave no value. The 10 chances that a precursor reacts at a collision were 4.2 decades off, too high in 8, which misses, and is no better than guessing one value for all (rev-vdW-DF2 was 4.0 decades off, too high in 8, and misses). About half of those references are our estimates from the dose that saturates a face, whereas the calculation is for its best site. The 12 chances that H₂ or CH₄ reacts at a collision with a metal were 1.6 decades off, too high in 12, which passes (rev-vdW-DF2 was 1.0 decades off, too high in 10, and passes). The 43 full layers' densities were 27% off, which misses. On metals the outcome was right for 42 of 43 molecules that react on heating, and 18 of 27 that leave whole, which misses. Another 5 of its slowest cases hadn't ended. No rate was checked for a precursor of Mo, Ru or Hf, on a native oxide, or for any precursor on a layer. The Al₂O₃ slab isn't in its lowest form. The values here count from the slab as it was prepared, unless they say otherwise.", "definitions": "Energies are electronic ones, in eV, with no zero-point term. A binding energy, a top and a reaction energy count from the surface and the molecule apart, and are negative where they lie lower. A reaction's top is its highest saddle, or what stands in for one, and its products may lie higher still. Its barrier is that top above the whole molecule's bound state, as it's given. No barrier was searched between that state and the gas or a path's start, so the desorption barrier is taken as the binding's size. A reaction's values are those of the site where its path was followed, and its product may lie lower at another. A table of the fastest reaction's rates takes each method's own fastest at each temperature. But on a layer each reaction's way in from the gas was followed too, and gives the top where it's the harder step. A layer's loss counts from the intact layer, with any co-reactant apart. It's that of one of the better-held molecules, so a weaker one may go sooner, and the last ones later. A method that has no value for it is given r²SCAN+rVV10's in the fates. Those and the uptakes are a freshly dosed layer's, before any co-reactant. A star marks what is bound to the surface, and ·H a molecule or ligand that has taken up a hydrogen.", "rates": {"about": "Rates are by transition-state theory, from each named method's energies on r²SCAN+rVV10's structures, with a value for each temperature. The spread is the range of the methods' logarithms. rev-vdW-DF2 and optB88-vdW are close kin, so their agreement shows little. Gases are ideal, with their translation, rigid rotation, symmetry number and spin. Calculated vibrations are r²SCAN+rVV10's harmonic ones, of the whole molecule and of the surface's light atoms that it engages. A small imaginary one counts as real, and any under 50 cm⁻¹ is raised to that. Estimated vibrations come from a rule of ours, which turns a gas's rigid motions into soft vibrations and is fitted to calculated ones, so their prefactors are only typical ones. On 919 calculated states, most of them outside that fit, it misses the free energy's thermal part by 12% on average (about 13-fold in a rate at 280 °C), and by far more with bulky ligands, so it's shifted to match a like calculated state where there is one. For a bulky precursor that is bonded or reacting on an insulator's layer, that shift instead comes from fits of ours to how tightly its structure is held, made on about 4,000 calculated states. With each face left out in turn, they miss those states' thermal part by 5% on average (about threefold in a rate at 250 °C). They're less sure in the most crowded states, and at a top that is no saddle. On a conductor's layer the same fits are used, and are less sure, since they were made on insulators. They're corrected there by half of their mean miss on the clean face, for that precursor or else for others. Every site is taken to cover 0.2 nm², to match the calculated one, to ignore its neighbours and to trap each molecule that strikes it while it's empty. Desorption follows from that by detailed balance. “At once” marks a constant over kT/h, about 10¹³ s⁻¹, where this theory fails and no spread is given. A reaction's rate is how fast an unreacted site is converted for good, if that were its only reaction. A product can fall back until its by-product leaves, or until a further step uses it up, which is assumed to take a second. Only the time that a site spends unreacted is counted, so a rate can exceed that step's. A layer's group that leaves as a molecule counts as lost only once it's in the gas. An H atom that splits off an arriving molecule on a metal is assumed not to return. The rate includes the wait for a molecule, so it can't exceed the collisions, and methods that all reach that limit may still differ on the barrier. Tunnelling, other conformers and a weakly bound molecule's free gliding are left out, so the spread isn't the whole error. These are single steps on an ideal face, and not rates of growth.", "celsius": [150, 250, 350], "pressures_Pa": {"precursor": 10, "inhibitor": 100, "co-reactant": 100}}, "surfaces": {"W(110)": {"is": "bare W(110)", "work_function_eV": {"r²SCAN+rVV10": 4.99}}, "Al₂O₃": {"is": "amorphous Al₂O₃ with 7.2 OH per nm²", "note": "This is one patch of 1.1 nm² of one glass, whose sites differ from each other and from other patches'.", "slab's_band_edges_from_the_vacuum_eV": {"r²SCAN+rVV10": {"highest_filled": -6.72, "lowest_empty": -2.14}, "HSE06-D3(BJ)": {"highest_filled": -7.6, "lowest_empty": -1.92}}}}, "precursor_on_the_clean_surfaces": {"W(110)": {"cell": "1.13 nm², 64 atoms before the gas, 3×3 k-points and 510 eV", "whole_molecule": {"held_by": "3 bonds between its Hf and the face's W and 3 bonds between its N and the face's W", "shortest_distances_Å": {"its Hf to the face's W": 2.97, "its N to the face's W": 2.3}, "its_most_stretched_bond": "Hf–N, by 7%", "bader_charge_of_the_bound_molecule_e": -0.37, "binding_energy_eV": {"r²SCAN+rVV10": -4.02, "rev-vdW-DF2": -3.41, "optB88-vdW": -3.36, "spread": "0.66 eV (16%)"}, "vibrations": "calculated", "desorption": {"log10_prefactor_per_second_at_250_C": 23.8, "log10_rate_constant_per_second": {"r²SCAN+rVV10": [-23.7, -14.6, -8.5], "rev-vdW-DF2": [-16.6, -8.8, -3.6], "optB88-vdW": [-15.9, -8.3, -3.2], "spread": [7.8, 6.3, 5.3]}}}, "fastest_reaction_by_r²SCAN+rVV10_at_250_C": {"equation": "Hf(NMe₂)₄ → C₈H₂₃HfN₄* + H*, by C–H scission", "sort": "scission of one of its C–H bonds", "lengths_at_its_top_Å": {"C–H, parting": 1.48}, "bader_charge_of_the_gas's_atoms_at_its_end_e": -1.24, "barrier_eV": {"r²SCAN+rVV10": 0.4, "rev-vdW-DF2": 0.37, "optB88-vdW": 0.44, "spread": "0.07 eV (18%)"}, "top_eV": {"r²SCAN+rVV10": -3.62, "rev-vdW-DF2": -3.04, "optB88-vdW": -2.92, "spread": "0.70 eV (19%)"}, "vibrations": "calculated", "log10_prefactor_per_second_at_250_C": 13.2}, "log10_rate_of_the_fastest_reaction_per_site_per_second": {"r²SCAN+rVV10": [4.1, 4.1, 4.0], "rev-vdW-DF2": [4.1, 4.1, 4.0], "optB88-vdW": [4.1, 4.1, 4.0], "spread": [0.0, 0.0, 0.0]}, "other_reactions": [{"equation": "Hf(NMe₂)₄ → Hf(NMe₂)₃* + NMe₂*", "doubts": ["Some of these results are doubtful; see the notes after them."], "notes_on_the_results": {"doubts": ["At 250 °C its product mostly falls back.", "One of its bonds parts where no saddle was located, so its saddle is that of another stage."]}}]}, "Al₂O₃": "It isn't given here."}, "inhibitor_on_the_clean_surfaces": {"W(110)": {"cell": "1.13 nm², 64 atoms before the gas, 3×3 k-points and 510 eV", "whole_molecule": {"held_by": "1 bond between its N and the face's W", "shortest_distances_Å": {"its N to the face's W": 2.41}, "its_most_stretched_bond": "Si–N, by 6%", "bader_charge_of_the_bound_molecule_e": -0.08, "binding_energy_eV": {"r²SCAN+rVV10": -1.38, "rev-vdW-DF2": -1.11, "optB88-vdW": -1.14, "spread": "0.27 eV (20%)"}, "vibrations": "calculated", "desorption": {"log10_prefactor_per_second_at_250_C": 19.1, "log10_rate_constant_per_second": {"r²SCAN+rVV10": [3.1, 6.2, 8.3], "rev-vdW-DF2": [6.4, 8.8, 10.5], "optB88-vdW": [6.1, 8.6, 10.2], "spread": [3.3, 2.6, 2.2]}}}, "fastest_reaction_by_r²SCAN+rVV10_at_250_C": {"equation": "SiMe₃(NMe₂) → C₅H₁₄NSi* + H*, by C–H scission", "doubts": ["Some of these results are doubtful; see the notes after them."], "sort": "scission of one of its C–H bonds", "lengths_at_its_top_Å": {"C–H, parting": 1.39}, "bader_charge_of_the_gas's_atoms_at_its_end_e": -1.13, "barrier_eV": {"r²SCAN+rVV10": 0.32, "rev-vdW-DF2": 0.34, "optB88-vdW": 0.43, "spread": "0.11 eV (34%)"}, "top_eV": {"r²SCAN+rVV10": -1.06, "rev-vdW-DF2": -0.76, "optB88-vdW": -0.7, "spread": "0.36 eV (34%)"}, "vibrations": "calculated", "log10_prefactor_per_second_at_250_C": 12.1, "notes_on_the_results": {"doubts": ["Its reaction energy is that of a lower form of the product, to which no way was calculated."]}}, "log10_rate_of_the_fastest_reaction_per_site_per_second": {"r²SCAN+rVV10": [5.4, 5.3, 5.3], "rev-vdW-DF2": [5.4, 5.3, 4.8], "optB88-vdW": [5.4, 5.2, 4.4], "spread": [0.0, 0.1, 0.9]}, "other_reactions": [{"equation": "SiMe₃(NMe₂) → SiMe₃* + NMe₂*", "doubts": ["Some of these results are doubtful; see the notes after them."], "notes_on_the_results": {"doubts": ["No path was found.", "On its path the molecule comes near its periodic image, so the values include that contact."]}}]}, "Al₂O₃": {"cell": "1.11 nm², 111 atoms before the gas, 1×1 k-points and 540 eV", "whole_molecule": {"held_by": "1 bond between its N and the face's Al", "shortest_distances_Å": {"its N to the face's Al": 2.11}, "its_most_stretched_bond": "Si–N, by 6%", "bader_charge_of_the_bound_molecule_e": 0.01, "binding_energy_eV": {"r²SCAN+rVV10": -1.18, "rev-vdW-DF2": -1.04, "optB88-vdW": -1.27, "HSE06-D3(BJ)": -1.15, "ωB97M-V": -1.3, "spread": "0.26 eV (22%)"}, "vibrations": "calculated", "desorption": {"log10_prefactor_per_second_at_250_C": 20.1, "log10_rate_constant_per_second": {"r²SCAN+rVV10": [7.9, 10.2, 11.8], "rev-vdW-DF2": [9.6, 11.6, 12.9], "optB88-vdW": [6.8, 9.4, 11.1], "HSE06-D3(BJ)": [8.2, 10.5, 12.0], "ωB97M-V": [6.4, 9.1, 10.8], "spread": [3.2, 2.5, 2.1]}}}, "fastest_reaction_by_r²SCAN+rVV10_at_250_C": {"equation": "O–H* + SiMe₃(NMe₂) → O–SiMe₃* + HNMe₂", "doubts": ["Some of these results are doubtful; see the notes after them."], "sort": "exchange of its NMe₂ with the face's O–H", "lengths_at_its_top_Å": {"O–H, parting": 1.99, "H–N, forming": 1.04, "Si–O, forming": 2.71}, "barrier_eV": {"r²SCAN+rVV10": 0.79, "rev-vdW-DF2": 0.74, "optB88-vdW": 0.76, "HSE06-D3(BJ)": 0.78, "ωB97M-V": 0.87, "spread": "0.13 eV (16%)"}, "top_eV": {"r²SCAN+rVV10": -0.39, "rev-vdW-DF2": -0.3, "optB88-vdW": -0.51, "HSE06-D3(BJ)": -0.37, "ωB97M-V": -0.43, "spread": "0.21 eV (54%)"}, "reaction_energy_with_the_by_product_in_the_gas_eV": {"r²SCAN+rVV10": -1.04, "rev-vdW-DF2": -0.95, "optB88-vdW": -1.1, "HSE06-D3(BJ)": -1.12, "ωB97M-V": -1.07, "spread": "0.17 eV (16%)"}, "desorption_barrier_of_the_by_product_eV": {"r²SCAN+rVV10": 0.86, "rev-vdW-DF2": 0.82, "optB88-vdW": 0.94, "HSE06-D3(BJ)": 0.86, "ωB97M-V": 0.81, "spread": "0.13 eV (15%)"}, "vibrations": "calculated", "log10_prefactor_per_second_at_250_C": 13.1, "notes_on_the_results": {"doubts": ["Its saddle is very loose, or another motion's."]}}, "log10_rate_of_the_fastest_reaction_per_site_per_second": {"r²SCAN+rVV10": [1.1, 0.5, 0.1], "rev-vdW-DF2": [0.0, -0.4, -0.6], "optB88-vdW": [2.5, 1.6, 1.1], "HSE06-D3(BJ)": [0.8, 0.3, -0.1], "ωB97M-V": [1.5, 0.9, 0.4], "spread": [2.5, 2.0, 1.7]}, "other_reactions": [{"equation": "SiMe₃(NMe₂) → SiMe₃* + NMe₂*", "r²SCAN+rVV10": {"reaction_energy_eV": 0.02}, "notes_on_the_results": {"doubts": ["At 250 °C its product mostly falls back."]}}]}}, "inhibitor_layers": {"W(110)": {"form": "a layer of SiC₅H₁₄N from SiMe₃(NMe₂), held by C–W and N–W bonds (SiMe₃(NMe₂) → SiC₅H₁₄N* + ½ H₂)", "molecules_in_the_cell": 3, "molecules_per_nm2": 2.0, "height_Å": 5.4, "bonds_to_the_face": {"Si–W": {"for_each_molecule": 0.3, "mean_Å": 3.18}, "C–W": {"for_each_molecule": 2.3, "mean_Å": 2.36}, "N–W": {"for_each_molecule": 1.0, "mean_Å": 2.4}}, "share_of_the_face_hidden_from_above": 0.84, "widest_opening_from_above_Å": 1.4, "widest_opening_with_one_missing_Å": 7.0, "energy_of_adding_the_first_eV": {"r²SCAN+rVV10": -1.63, "rev-vdW-DF2": -1.39, "optB88-vdW": -1.34, "spread": "0.29 eV (18%)"}, "loss_by_heat": {"equation": "C₅H₁₄NSi* → CH₂* + C₄H₁₂NSi*", "doubts": ["Only the scission of one of each molecule's Si–C bonds was searched. Its other bonds may part far sooner.", "Some of these results are doubtful; see the notes after them."], "top_eV": {"r²SCAN+rVV10": 0.15, "rev-vdW-DF2": 0.16, "optB88-vdW": 0.23, "spread": "0.08 eV (53%)"}, "vibrations": "calculated and estimated", "log10_rate_of_crossing_its_top_per_molecule_per_second": {"r²SCAN+rVV10": [10.7, 11.0, 11.3], "rev-vdW-DF2": [10.5, 10.9, 11.1], "optB88-vdW": [9.7, 10.2, 10.6], "spread": [1.0, 0.8, 0.7]}, "notes_on_the_results": {"doubts": ["By r²SCAN+rVV10 at 250 °C its product mostly falls back, so its rate of crossing is an upper limit on its decomposing by this path.", "In C₅H₁₄NSi* → CH₂* + C₄H₁₂NSi* nothing was followed to the gas. Its products lie where the path ended, which may be far above their lowest places. So the molecule may decompose nearly as fast as it crosses that top."]}}, "loss_by_H₂O": {"equation": "C₅H₁₄NSi* + H₂O → SiMe₃(NMe₂) + OH*", "doubts": ["Some of these results are doubtful; see the notes after them."], "top_eV": {"r²SCAN+rVV10": 0.29, "rev-vdW-DF2": 0.3, "optB88-vdW": 0.22, "spread": "0.08 eV (28%)"}, "reaction_energy_with_the_by_product_in_the_gas_eV": {"r²SCAN+rVV10": 0.43, "rev-vdW-DF2": 0.32, "optB88-vdW": 0.3, "spread": "0.13 eV (30%)"}, "the_same_with_the_product_settled_to_a_lower_form_which_the_rates_do_not_use_eV": {"r²SCAN+rVV10": 0.1, "rev-vdW-DF2": 0.02, "optB88-vdW": 0.02, "spread": "0.08 eV (80%)"}, "vibrations": "calculated", "log10_rate_per_molecule_per_second": {"r²SCAN+rVV10": [-1.4, -0.8, -0.4], "rev-vdW-DF2": [-1.6, -1.0, -0.5], "optB88-vdW": [-0.6, -0.1, 0.2], "spread": [1.0, 0.9, 0.7]}, "notes_on_the_results": {"doubts": ["The layer is crowded, in that its weakest molecule gains 0.3 eV less than a lone one in r²SCAN+rVV10. Any one molecule's loss can relieve that, so a fast loss may only thin the layer."]}}}, "Al₂O₃": {"form": "a layer of SiC₃H₉ from SiMe₃(NMe₂), held by Si–O bonds, in place of some of the face's H (SiMe₃(NMe₂) + H* → SiC₃H₉* + C₂H₇N)", "molecules_in_the_cell": 3, "molecules_per_nm2": 2.7, "height_Å": 3.8, "bonds_to_the_face": {"Si–O": {"for_each_molecule": 1.0, "mean_Å": 1.63}}, "share_of_the_face_hidden_from_above": 0.8, "widest_opening_from_above_Å": 3.7, "widest_opening_with_one_missing_Å": 4.5, "face's_protons_left_in_the_cell": {"O–H": 5}, "energy_of_adding_the_first_eV": {"r²SCAN+rVV10": -1.11, "rev-vdW-DF2": -0.98, "optB88-vdW": -1.13, "HSE06-D3(BJ)": -1.21, "ωB97M-V": -1.12, "spread": "0.23 eV (21%)"}, "loss_by_heat": {"equation": "C₃H₉OSi* + H* → C₃H₁₀OSi", "top_eV": {"r²SCAN+rVV10": 0.56, "rev-vdW-DF2": 0.49, "optB88-vdW": 0.5, "HSE06-D3(BJ)": 0.61, "ωB97M-V": 0.6, "spread": "0.12 eV (21%)"}, "note": "In r²SCAN+rVV10 its top is crossed far faster than this, and the rate is set by the escape of what leaves.", "reaction_energy_with_the_by_product_adsorbed_eV": {"r²SCAN+rVV10": 0.43, "rev-vdW-DF2": 0.39, "optB88-vdW": 0.38, "HSE06-D3(BJ)": 0.45, "ωB97M-V": 0.38, "spread": "0.07 eV (16%)"}, "reaction_energy_with_the_by_product_in_the_gas_eV": {"r²SCAN+rVV10": 1.61, "rev-vdW-DF2": 1.56, "optB88-vdW": 1.82, "HSE06-D3(BJ)": 1.65, "ωB97M-V": 1.65, "spread": "0.26 eV (16%)"}, "vibrations": "calculated", "log10_rate_per_molecule_per_second": {"r²SCAN+rVV10": [0.8, 4.3, 6.6], "rev-vdW-DF2": [1.3, 4.7, 7.0], "optB88-vdW": [-1.7, 2.3, 5.0], "HSE06-D3(BJ)": [0.3, 3.9, 6.3], "ωB97M-V": [0.2, 3.8, 6.3], "spread": [3.0, 2.4, 2.0]}}, "loss_by_H₂O": {"equation": "C₃H₉OSi* + H₂O → C₃H₁₀OSi + OH*", "doubts": ["Some of these results are doubtful; see the notes after them."], "top_eV": {"r²SCAN+rVV10": 0.39, "rev-vdW-DF2": 0.47, "optB88-vdW": 0.47, "HSE06-D3(BJ)": 0.58, "ωB97M-V": 0.52, "spread": "0.19 eV (49%)"}, "reaction_energy_with_the_by_product_in_the_gas_eV": {"r²SCAN+rVV10": 0.65, "rev-vdW-DF2": 0.58, "optB88-vdW": 0.78, "HSE06-D3(BJ)": 0.81, "ωB97M-V": 0.76, "spread": "0.23 eV (35%)"}, "vibrations": "calculated", "log10_rate_per_molecule_per_second": {"r²SCAN+rVV10": [-3.2, -2.3, -1.7], "rev-vdW-DF2": [-4.2, -3.1, -2.4], "optB88-vdW": [-4.2, -3.1, -2.4], "HSE06-D3(BJ)": [-5.4, -4.1, -3.2], "ωB97M-V": [-4.8, -3.6, -2.7], "spread": [2.2, 1.8, 1.5]}, "notes_on_the_results": {"doubts": ["A stretch of its way has no located saddle, and a higher one may lie there."]}}}}, "precursor_on_a_full_layer": {"Al₂O₃": {"note": "These take the layer as given, though r²SCAN+rVV10 doesn't show it to stay at 150 or 250 or 350 °C.", "cell": "1.11 nm², with 147 atoms in the slab and its layer, 1×1 k-points and a cutoff of 540 eV", "whole_molecule": {"held_by": "no bond or hydrogen bond, going by distances", "shortest_distances_Å": {"its N to an inhibitor's H": 2.56}, "height_of_its_Hf_above_the_undisturbed_layer's_highest_heavy_atom_Å": 2.2, "bader_charge_of_the_bound_molecule_e": 0.01, "binding_energy_eV": {"r²SCAN+rVV10": -0.8, "rev-vdW-DF2": -0.69, "optB88-vdW": -1.06, "HSE06-D3(BJ)": -0.86, "spread": "0.37 eV (46%)"}, "vibrations": "estimated", "desorption": {"log10_prefactor_per_second_at_250_C": 19.1, "log10_rate_constant_per_second": {"r²SCAN+rVV10": [10.9, 12.5, "at once"], "rev-vdW-DF2": [12.2, "at once", "at once"], "optB88-vdW": [7.8, 10.0, 11.4], "HSE06-D3(BJ)": [10.2, 11.9, 13.1], "spread": [4.4, null, null]}}}, "fastest_reaction_by_r²SCAN+rVV10_at_250_C": {"equation": "O–H* + Hf(NMe₂)₄ → O–Hf(NMe₂)₃* + HNMe₂", "doubts": ["Some of these results are doubtful; see the notes after them."], "sort": "exchange of its NMe₂ with the face's O–H", "lengths_at_its_top_Å": {"O–H, parting": 1.18, "H–N, forming": 1.32, "Hf–O, forming": 2.4}, "barrier_eV": {"r²SCAN+rVV10": 1.95, "rev-vdW-DF2": 2.04, "optB88-vdW": 1.91, "HSE06-D3(BJ)": 2.13, "spread": "0.22 eV (11%)"}, "reaction_energy_with_the_by_product_in_the_gas_eV": {"r²SCAN+rVV10": 0.79, "rev-vdW-DF2": 0.92, "optB88-vdW": 0.53, "HSE06-D3(BJ)": 0.76, "spread": "0.39 eV (49%)"}, "vibrations": "estimated", "log10_prefactor_per_second_at_250_C": 9.0, "notes_on_the_results": {"doubts": ["Other bonds changed too, or an inhibitor was pushed up, and the energies include that."]}}, "log10_rate_of_the_fastest_reaction_per_site_per_second": {"r²SCAN+rVV10": [-20.1, -17.5, -15.7], "rev-vdW-DF2": [-22.5, -19.4, -17.3], "optB88-vdW": [-16.5, -14.6, -13.2], "HSE06-D3(BJ)": [-21.5, -18.6, -16.6], "spread": [6.0, 4.8, 4.1]}}}, "precursor_on_a_layer_with_one_molecule_missing": {"W(110)": {"note": "These take the layer as given, though r²SCAN+rVV10 doesn't show it to stay at 150 or 250 or 350 °C.", "cell": "1.48 nm², with 126 atoms in the slab and its layer, 2×2 k-points and a cutoff of 510 eV", "not_searched": ["No further reaction was searched, since in the learned potential the precursor reacts freely with the face itself."], "whole_molecule": {"held_by": "bonding of its Hf to the face's W and bonding of its N to the face's W", "shortest_distances_Å": {"its Hf to the face's W": 2.97}, "height_of_its_Hf_above_the_undisturbed_layer's_highest_heavy_atom_Å": -2.2, "bader_charge_of_the_bound_molecule_e": -0.47, "binding_energy_eV": {"r²SCAN+rVV10": -2.35, "rev-vdW-DF2": -1.78, "optB88-vdW": -1.86, "spread": "0.57 eV (24%)"}, "vibrations": "estimated", "desorption": {"log10_prefactor_per_second_at_250_C": 25.2, "log10_rate_constant_per_second": {"r²SCAN+rVV10": [-2.1, 3.1, 6.6], "rev-vdW-DF2": [4.7, 8.7, 11.3], "optB88-vdW": [3.8, 7.9, 10.7], "spread": [6.8, 5.6, 4.7]}}}, "fastest_reaction_by_r²SCAN+rVV10_at_250_C": {"equation": "Hf(NMe₂)₄ → C₈H₂₃HfN₄* + H*, by C–H scission", "doubts": ["Some of these results are doubtful; see the notes after them."], "sort": "scission of one of its C–H bonds", "lengths_at_its_top_Å": {"C–H, parting": 1.37}, "barrier_eV": {"r²SCAN+rVV10": 0.35, "rev-vdW-DF2": 0.31, "optB88-vdW": 0.34, "spread": "0.04 eV (11%)"}, "top_eV": {"r²SCAN+rVV10": -2.0, "rev-vdW-DF2": -1.47, "optB88-vdW": -1.52, "spread": "0.53 eV (26%)"}, "vibrations": "estimated", "log10_prefactor_per_second_at_250_C": 13.7, "notes_on_the_results": {"doubts": ["Its saddle wasn't followed down to the reactants and the products."]}}, "log10_rate_of_the_fastest_reaction_per_site_per_second": {"r²SCAN+rVV10": [4.1, 4.1, 4.0], "rev-vdW-DF2": [4.1, 4.1, 3.8], "optB88-vdW": [4.1, 4.1, 4.0], "spread": [0.0, 0.0, 0.2]}}, "Al₂O₃": {"note": "These take the layer as given, though r²SCAN+rVV10 doesn't show it to stay at 150 or 250 or 350 °C.", "cell": "1.11 nm², with 135 atoms in the slab and its layer, 1×1 k-points and a cutoff of 540 eV", "whole_molecule": {"held_by": "no bond or hydrogen bond, going by distances", "shortest_distances_Å": {"its H to the face's Al": 2.65}, "height_of_its_Hf_above_the_undisturbed_layer's_highest_heavy_atom_Å": 0.4, "bader_charge_of_the_bound_molecule_e": 0.02, "binding_energy_eV": {"r²SCAN+rVV10": -1.05, "rev-vdW-DF2": -0.91, "optB88-vdW": -1.38, "HSE06-D3(BJ)": -1.14, "ωB97M-V": -1.17, "spread": "0.47 eV (45%)"}, "vibrations": "estimated", "desorption": {"log10_prefactor_per_second_at_250_C": 19.1, "log10_rate_constant_per_second": {"r²SCAN+rVV10": [8.0, 10.1, 11.5], "rev-vdW-DF2": [9.6, 11.4, 12.6], "optB88-vdW": [4.0, 6.9, 8.8], "HSE06-D3(BJ)": [6.8, 9.2, 10.8], "ωB97M-V": [6.5, 8.9, 10.5], "spread": [5.6, 4.5, 3.8]}}}, "fastest_reaction_by_r²SCAN+rVV10_at_250_C": {"equation": "O–H* + Hf(NMe₂)₄ → O–Hf(NMe₂)₃* + HNMe₂", "sort": "exchange of its NMe₂ with the face's O–H", "lengths_at_its_top_Å": {"O–H, parting": 1.13, "H–N, forming": 1.42, "Hf–O, forming": 2.22}, "barrier_eV": {"r²SCAN+rVV10": 0.31, "rev-vdW-DF2": 0.49, "optB88-vdW": 0.44, "HSE06-D3(BJ)": 0.37, "ωB97M-V": 0.27, "spread": "0.22 eV (71%)"}, "top_eV": {"r²SCAN+rVV10": -0.74, "rev-vdW-DF2": -0.42, "optB88-vdW": -0.93, "HSE06-D3(BJ)": -0.77, "ωB97M-V": -0.91, "spread": "0.51 eV (69%)"}, "reaction_energy_with_the_by_product_in_the_gas_eV": {"r²SCAN+rVV10": -1.38, "rev-vdW-DF2": -1.2, "optB88-vdW": -1.59, "HSE06-D3(BJ)": -1.54, "ωB97M-V": -1.56, "spread": "0.39 eV (28%)"}, "vibrations": "calculated and estimated", "log10_prefactor_per_second_at_250_C": 8.6}, "log10_rate_of_the_fastest_reaction_per_site_per_second": {"r²SCAN+rVV10": [2.0, 0.3, -0.8], "rev-vdW-DF2": [-1.9, -2.8, -3.4], "optB88-vdW": [3.7, 2.2, 0.8], "HSE06-D3(BJ)": [2.4, 0.7, -0.5], "ωB97M-V": [3.7, 1.9, 0.6], "spread": [5.6, 5.0, 4.2]}, "other_reactions": [{"equation": "O–[C₃H₉Si]* + Hf(NMe₂)₄ → O–Hf(NMe₂)₃* + [C₃H₉Si]NMe₂, where the inhibitor's group is in square brackets", "r²SCAN+rVV10": {"reaction_energy_with_the_by_product_in_the_gas_eV": -0.44}}]}}, "comparison": {"about": "These are calculated steps on ideal slabs, and no forecast of whether or where a film grows, even where the methods agree. A rule that we built on such steps called 22 of 50 published cases of selective deposition rightly (44%), where always saying “no selectivity” gets 25. What follows comes from the same states as the rates above. The precursor's uptake is how often an empty site gains it for at least a second. Where the bound molecule stays that long, every collision is assumed to count, less any that a calculated saddle before that state turns back. Otherwise it's the collisions times the chance of its likeliest reaction that leaves its central atom there. It has a range where a product can fall back or carry that atom off, or where the whole molecule, if it ignored its neighbours, would fill most sites but leaves within a second, as the further step that uses that state up takes a second or no time. Where r²SCAN+rVV10 has a by-product leave within that second, its calculated exit is the further step, and gives no range. By our own criterion the inhibitor stays where a lone molecule takes the layer's form within 100 s at 100 Pa, and then can't return to the gas within a second. A form that loses an H to a metal, or an acidic one to a bare metallic nitride's N or a metal's adsorbed O (whose hop to the metal is assumed), stays instead unless it's over 0.2 eV uphill in free energy, with that H adsorbed or gone as H₂ at 0.1 Pa, and always where we lack the H's energy. The layer is then taken to be complete, unless heat removes one of its molecules, or takes one over the top of a scission on a metal (other than a β hydrogen's), within a second, which may only thin it, and the precursor then has no rate. Nor has it where a form that wouldn't last crosses such a top, or loses one of two fragments other than H, sooner than it returns to the gas. Otherwise, where no form stays the surface is taken to be clean, though a few molecules may still break there, and where only another form does, whose layer wasn't calculated, the precursor has no rate. A layer is full by our own cut-off on what a further molecule gains, and a missing molecule's site is as it was before the inhibitor came. Further bonds, cross-links and reactions of a molecule's leftover ligands are left out, and only a few sorts of loss were searched. A form that has given off a by-product is assumed not to return, though on a hydroxylated oxide it might, by taking a neighbouring OH's proton.", "the_inhibitor's_fate": {"W(110)": {"note": "These leave out a possible way of decomposing, which wasn't searched.", "r²SCAN+rVV10": ["thins or decomposes", "thins or decomposes", "thins or decomposes"], "rev-vdW-DF2": ["thins or decomposes", "thins or decomposes", "thins or decomposes"], "optB88-vdW": ["thins or decomposes", "thins or decomposes", "thins or decomposes"]}, "Al₂O₃": {"r²SCAN+rVV10": ["thins or decomposes", "thins or decomposes", "thins or decomposes"], "rev-vdW-DF2": ["thins or decomposes", "thins or decomposes", "thins or decomposes"], "optB88-vdW": ["stays", "thins or decomposes", "thins or decomposes"], "HSE06-D3(BJ)": ["thins or decomposes", "thins or decomposes", "thins or decomposes"], "ωB97M-V": ["thins or decomposes", "thins or decomposes", "thins or decomposes"]}}, "at_250_C": {"the inhibitor": "By r²SCAN+rVV10, on W(110) the inhibitor thins or decomposes, and on Al₂O₃ it thins or decomposes. On W(110) heat breaks up a better-held molecule of the layer in very roughly 10^-11 s (C₅H₁₄NSi* → CH₂* + C₄H₁₂NSi*, -0.3 eV), though its fragments may rejoin. What that leaves can differ from the calculated gap. On W(110) H₂O removes a better-held molecule of the layer in about 10^1 s (C₅H₁₄NSi* + H₂O → SiMe₃(NMe₂) + OH*, +0.4 eV), which may only thin it, as it's crowded. What that leaves can differ from the calculated gap. On Al₂O₃ heat removes a better-held molecule of the layer in about 10^-4 s (C₃H₉OSi* + H* → C₃H₁₀OSi, +1.6 eV). What that leaves can differ from the calculated gap. On Al₂O₃ H₂O removes a better-held molecule of the layer in very roughly 10^2 s (C₃H₉OSi* + H₂O → C₃H₁₀OSi + OH*, +0.6 eV). What that leaves can differ from the calculated gap."}}, "run_times": {"about": "Measured hours of all the calculations that this pair draws on, most of which other records share. A card is a GPU.", "programs": ["dft", "dft", "PET-MAD-S 1.6.0", "simple-dftd3 1.7"], "r²SCAN+rVV10": {"core_hours": 1497.84}, "rev-vdW-DF2": {"core_hours": 111.28}, "optB88-vdW": {"core_hours": 113.68}, "HSE06-D3(BJ)": {"core_hours": 6.02, "card_hours": 0.18}, "ωB97M-V": {"core_hours": 13.85, "card_hours": 0.25}, "searches, and other runs": {"core_hours": 600.67, "card_hours": 0.23}}}